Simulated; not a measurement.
{"formula": "LiSrB3S6", "space_group": "Cc", "property": "relaxed structure and formation energy", "method": {"name": "r²SCAN", "program": "dft", "known_error": "On compounds other than oxides and halides in our tests, it missed measured formation enthalpies by 0.06 eV per atom and volumes by 1.6% on average. Its competing phases and elements may have used any of our builds. Put on one zero, their energies agreed within 0.13 meV per atom in nine of ten, but about one magnetic run in fifty ended in another state."}, "notes": ["A learned potential took the relaxation's first steps, and DFT finished it. No distortion of lower symmetry was looked for, except any that an order of spins or orbitals brings, so the crystal may be unstable against one.", "The hull is built from a list of measured and predicted phases of these elements, in the same method. Most of those were relaxed by a learned potential and then loosely by DFT, which in a few left the potential's cell as it was.", "A label such as B1 counts that element's sites, in the structure's order.", "Our list of phases has no other structure of this formula, so none was compared.", "The gap in r²SCAN is typically 20 to 30% too narrow, by our tests."], "values": {"formation_energy_eV_per_atom": -1.043, "energy_above_hull_meV_per_atom": 0, "cohesive_energy_eV_per_atom": 4.65, "band_gap_eV": 3.23, "gap_is_direct": false, "least_direct_gap_eV": 3.32, "density_g_per_cm3": 2.28, "volume_Å3_per_atom": 21.13, "magnetic_order": "none", "dimensions_of_bonding": 3, "is_polar": true, "nearest_neighbours_Å": {"B–S": 1.77, "Li–S": 2.49, "Sr–S": 3.03}, "neighbours": {"Li": "4 S (2 at 2.49, 1 at 2.53 and 1 at 2.57 Å) [LiS₄ tetrahedron, angles 95 to 120°]", "Sr": "9 S at 3.03 to 3.52 Å", "B1, B2 and B3": "3 S at 1.77 to 1.83 Å", "S1 and S5": "1 B at 1.78 to 1.79 Å, 1 Li at 2.49 to 2.53 Å and 2 Sr at 3.03 to 3.15 Å", "S2": "1 B at 1.77 Å, 2 Li at 2.49 and 2.57 Å and 1 Sr at 3.08 Å", "S3": "2 B at 1.83 Å (114° apart) and 2 Sr at 3.18 and 3.49 Å", "S4 and S6": "2 B at 1.81 to 1.82 Å (113 to 114° apart) and 1 Sr at 3.38 to 3.52 Å"}, "shortest_distances_of_other_pairs_Å": {"Sr–B": 3.32}, "lowest_mixture_of_other_formulas": [{"formula": "Li5B7S13", "space_group": "Cc", "share_of_atoms": 0.455, "formation_energy_eV_per_atom": -0.849, "structure_is_from": "the Materials Project"}, {"formula": "SrB2S4", "space_group": "P2_1/c", "share_of_atoms": 0.446, "formation_energy_eV_per_atom": -1.101, "structure_is_from": "the Materials Project"}, {"formula": "Sr3B2S6", "space_group": "C2/c", "share_of_atoms": 0.1, "formation_energy_eV_per_atom": -1.614, "structure_is_from": "the Materials Project"}], "energy_above_that_mixture_meV_per_atom": -5}, "measured": ["Measured at an unlisted temperature: a = 14.933 Å, b = 8.703 Å, c = 7.866 Å and β = 116.76° (Püttmann et al., Phosphorus, sulfur, and silicon and the related elements, 1992; COD 1510927). The relaxed volume is 1.8% larger. In the measured cell, the relaxed fractional coordinates put every atom within 0.06 Å of its measured place.", "Measured: volume 20.75 Å³/atom (diffraction)."], "structure": {"cell": {"a": 15.004, "b": 8.747, "c": 7.938, "beta": 116.83}, "sites": [["Li", "4a", 0, 0.1065, 0], ["Sr", "4a", 0.1612, 0.3802, 0.4601], ["B", "4a", 0.2007, 0.0387, 0.8903], ["B", "4a", 0.3268, 0.3201, 0.9063], ["B", "4a", 0.4226, 0.0068, 0.9948], ["S", "4a", 0.0296, 0.392, 0.0381], ["S", "4a", 0.0872, 0.0488, 0.3564], ["S", "4a", 0.2043, 0.246, 0.8622], ["S", "4a", 0.3058, 0.0892, 0.4465], ["S", "4a", 0.3235, 0.4839, 0.343], ["S", "4a", 0.4422, 0.212, -0.0025]], "relaxed_in": "r²SCAN", "before_relaxation": {"source": "a measured one from the Crystallography Open Database", "space_group": "Cc", "cell": {"a": 14.933, "b": 8.703, "c": 7.866, "beta": 116.76}, "sites": [["Li", "4a", 0, 0.1091, 0], ["Sr", "4a", 0.1627, 0.3793, 0.4661], ["B", "4a", 0.203, 0.0405, 0.9021], ["B", "4a", 0.3289, 0.3215, 0.9147], ["B", "4a", 0.4239, 0.0081, 0.9998], ["S", "4a", 0.0311, 0.3936, 0.0435], ["S", "4a", 0.0889, 0.0491, 0.3646], ["S", "4a", 0.2058, 0.2476, 0.8724], ["S", "4a", 0.3076, 0.0888, 0.4529], ["S", "4a", 0.3246, 0.4823, 0.3489], ["S", "4a", 0.4448, 0.2139, 0.0101]]}}, "notes_on_the_results": {"notes": ["Through its 4 S, Li shares an edge with 1 Sr, and corners with 2 Li (Li–S–Li 120°), 4 Sr and 4 B. Through its 9 S, Sr shares faces with 2 Sr, edges with 1 Li and 4 B, and corners with 4 Li and 5 B. Through its 3 S, B1 shares an edge with 1 Sr, and corners with 2 Li, 2 Sr and 2 B (B–S–B 114°). Through its 3 S, B2 shares edges with 2 Sr, and corners with 1 Li, 1 Sr and 2 B (B–S–B 113 to 114°). Through its 3 S, B3 shares an edge with 1 Sr, and corners with 1 Li, 2 Sr and 2 B (B–S–B 113 to 114°).", "The formation energy is relative to bcc Li, fcc Sr (ferromagnetic in r²SCAN, unlike the real metal; the moments lower that metal by about 8 meV per Sr atom), α-rhombohedral B and orthorhombic S₈.", "The relaxed crystal is itself among the listed phases, one from the Materials Project, and the Materials Project or the COD lists a sample in its space group.", "No moments survive from a start with parallel spins.", "The band gap is indirect, from a point near k = (0, 0.59, 0) to a point near k = (0.5, 0.3, −0.22). The least direct gap lies at a point near k = (0.34, 0.41, −0.27). Here k is in the reciprocal axes of the conventional cell."]}, "run_times": {"relaxation_and_ground_state": ["The learned potential PET-MAD, first guess at the structure, which DFT may not use (22 atoms): 14 s on 4 vCPUs (AMD EPYC).", "r²SCAN single point (22 atoms, 24 k-points, spin-polarised): 24 s on 4 vCPUs (AMD EPYC).", "r²SCAN single point (22 atoms, 105 k-points): 16 s on 16 vCPUs (AMD EPYC).", "r²SCAN relaxation (22 atoms, 24 k-points, 7 steps): 12 s on 16 vCPUs (AMD EPYC).", "r²SCAN single point with band energies, 3 runs (22 atoms, 24 k-points): from 15 s (bands at 34 k-points) to 22 s (bands at 78 k-points) on 16 vCPUs (AMD EPYC), summing to 57 s.", "Together these used 25 vCPU-minutes."]}}